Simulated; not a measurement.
{"material": "amorphous Er₀.₅Si₀.₅O₁.₂₇N₀.₃₂ on monolayer MoS₂", "family": "amorphous insulators on monolayer channels", "design": {"channel": "MoS2", "host": "Er", "guest": "Si", "share": 0.5, "nitrogen": 0.2}, "what": "one periodic stack of amorphous Er₀.₅Si₀.₅O₁.₂₇N₀.₃₂ and monolayer MoS₂, with two interfaces", "formula": "Er23Mo12H8N15O62S24Si23", "method": "A stack is periodic, with one perfect trigonal prismatic sheet of 12 formula units between the two faces of a film of the insulator. The film was melted and quenched alone by the learned potential PET-MAD, with every mass set to 25 u, and four hydrogens on each face, which extra anions balance (two H₂O in an oxide). Restraints kept it within 21 Å, the anions apart, and each hydrogen on an anion near its face. That potential, with D3's dispersion, laid the sheet on the film and set the stack's height. Then r²SCAN+rVV10 relaxed its atoms for up to about eight steps at Γ, and r²SCAN at one other k-point lined up the sheet and the film's middle by the potentials at their atoms. The insulator's edges are medians over 6 cells of the glass alone, which PET-MAD quenched and r²SCAN relaxed. They are from PBE0 with 1/ε∞ of exact exchange, in one snapshot of PET-MAD's zero-point and 300 K vibrations. The sheet is cut from the 2H crystal, as r²SCAN+rVV10 relaxes that. Its edges are the free sheet's in HSE06, each moved as spin–orbit coupling moves r²SCAN's. The code is our DFT code, but for the crystal, the spin–orbit shifts and the glass's ε∞, which are VASP's.", "check_against_measurements": {"summary": "This method failed its check, against 20 barriers for holes by photoemission on MoS₂ and WS₂ of one or more layers. A change of insulator was 1.31 eV off (root mean square), where 0.5 was allowed and predicting no change gives 1.28. The values were 1.0 eV off, and the worst, one each of TiO₂ and ZnO, 2.5 eV. Three changes of channel on silica were 0.95 eV off, against 0.57. Six conduction edges by internal photoemission were from 0.4 eV too low to 1.4 eV too high. These figures are from before hydrogen was tethered to the anions in the melt. The channel's gap, which the barrier for electrons subtracts, is unchecked, as are the density, the permittivity and the bonds.", "properties": {}}, "known_limit": "Where our DFT code holds a lanthanide's 4f shell in the core, it uses pslibrary's PAW files with an added f projector. That projector was set by agreement with VASP, so a repeat in VASP isn't wholly independent.", "caveats": ["The barriers rest on the dipoles of the film's faces, which the potential and the assumed amount of hydrogen set, and the standard errors leave that out. The potential feels no long-range field, and nothing keeps a film unpolarised. So a stack's barriers are for the film's middle, between faces whose own can differ by 2 eV. An insulator that is grown on a sheet may meet it quite differently, and its screening of the sheet's gap isn't included.", "A stack has a gap if r²SCAN gives it over 0.3 eV at its one k-point. The others are averaged in, and the mean is unsound if they are the majority.", "The learned potential treated Er as Y. DFT has Er with its 4f shell in the core, so the edges leave out any 4f levels.", "By our own rule, a cell is partly crystallised if its cations' strongest Bragg peak is over half a perfect crystal's. Glassy ones have 0.15 to 0.4 of it, and some lie between.", "The hybrid's gaps of these glasses can miss those of real films by about 2 eV either way. Silica's is 9.9 eV against a measured 8.9 (Afanas'ev and Stesmans, 2000).", "The quick quench leaves defects in some films, such as molecules of water, or silicon with under four anions."], "against_photoemission": "This very pair wasn't compared. In the check's SiO₂ on monolayer MoS₂, the insulator's conduction edge over the channel's valence edge is 1.41 eV above one group's measured value. In the check's SiO₂ on multilayer MoS₂, the insulator's conduction edge over the channel's valence edge is 0.97 eV above one group's measured value. Nitrogen moves the valence edge, and this design may miss by another amount.", "this_stack": {"electron_barrier_ev": 2.997, "hole_barrier_ev": 0.575, "r2scan_gap_at_one_k_point_ev": 1.279}, "mean_of_all_stacks": {"electron_barrier_ev": 2.751, "hole_barrier_ev": 0.829, "percent_with_a_gap": 93.75}, "partly_crystallised": false, "strongest_bragg_peak_of_the_cations": 0.208, "closest_pair_across_without_hydrogen": {"atoms": "S–O", "angstrom": 2.78}, "hydrogens_on_no_anion": 0, "oxygens_with_two_or_more_hydrogens": 2, "silicons_with_under_four_anions": 0, "quench_ps": 15.0, "structure_from_learned_potential": {"lattice_angstrom": [[11.0, 0.0, 0.0], [-5.5, 9.526, 0.0], [0.0, 0.0, 24.827]], "sites_fractional": [["Mo", 0.1764, 0.703, 0.0648], ["S", 0.8428, 0.3685, 0.0024], ["S", 0.8424, 0.3691, 0.1274], ["Mo", 0.3415, 0.0345, 0.0642], ["S", 0.01, 0.7023, 0.0022], ["S", 0.0093, 0.7027, 0.1274], ["Mo", 0.1754, 0.1995, 0.0634], ["S", 0.8421, 0.8701, 0.0022], ["S", 0.8437, 0.8702, 0.1274], ["Mo", 0.3431, 0.5368, 0.064], ["S", 0.008, 0.2011, 0.0021], ["S", 0.0111, 0.2019, 0.1266], ["Mo", 0.5082, 0.8686, 0.0647], ["S", 0.1754, 0.5358, 0.0018], ["S", 0.1768, 0.5359, 0.1272], ["Mo", 0.5085, 0.3668, 0.064], ["S", 0.1751, 0.034, 0.001], ["S", 0.1759, 0.0355, 0.1268], ["Mo", 0.6754, 0.705, 0.0651], ["S", 0.3426, 0.3684, 0.0013], ["S", 0.3411, 0.3675, 0.1258], ["Mo", 0.8415, 0.0344, 0.0651], ["S", 0.5096, 0.7036, 0.0016], ["S", 0.5075, 0.7027, 0.1275], ["Mo", 0.675, 0.2009, 0.0647], ["S", 0.342, 0.8683, 0.0019], ["S", 0.3421, 0.8698, 0.1272], ["Mo", 0.8436, 0.5362, 0.0646], ["S", 0.509, 0.2008, 0.0016], ["S", 0.5079, 0.2009, 0.127], ["Mo", 0.0092, 0.869, 0.0643], ["S", 0.6764, 0.5397, 0.004], ["S", 0.6744, 0.5345, 0.126], ["Mo", 0.0095, 0.3689, 0.0648], ["S", 0.676, 0.0349, 0.0022], ["S", 0.6747, 0.0351, 0.1274], ["N", 0.0014, 0.8623, 0.5769], ["O", 0.2189, 0.1226, 0.3718], ["O", 0.9391, 0.9514, 0.7653], ["O", 0.1021, 0.1332, 0.617], ["Er", 0.5071, 0.2438, 0.5709], ["O", 0.2837, 0.5654, 0.6349], ["O", 0.8842, 0.0996, 0.8615], ["Si", 0.7145, 0.7702, 0.6625], ["Er", 0.3215, 0.8471, 0.3319], ["Er", 0.4579, 0.4878, 0.8072], ["Si", 0.9915, 0.7687, 0.857], ["O", 0.0379, 0.2311, 0.75], ["Er", 0.8211, 0.1, 0.7104], ["Si", 0.9779, 0.5122, 0.4496], ["N", 0.2787, 0.4576, 0.5294], ["O", 0.8841, 0.3295, 0.4374], ["O", 0.0144, 0.3576, 0.3474], ["O", 0.5536, 0.7432, 0.6616], ["O", 0.4466, 0.3819, 0.6296], ["O", 0.6613, 0.9672, 0.7651], ["O", 0.4718, 0.785, 0.3952], ["O", 0.5983, 0.8682, 0.8633], ["O", 0.9677, 0.7268, 0.7888], ["Si", 0.5703, 0.2179, 0.3625], ["O", 0.2738, 0.9866, 0.2949], ["Si", 0.8627, 0.2988, 0.5065], ["Si", 0.3875, 0.8676, 0.5311], ["O", 0.8318, 0.1038, 0.3915], ["O", 0.3391, 0.8737, 0.6855], ["Si", 0.707, 0.5692, 0.8843], ["O", 0.2352, 0.7404, 0.553], ["Er", 0.2745, 0.2329, 0.6815], ["Si", 0.4698, 0.0395, 0.6797], ["N", 0.4225, 0.7888, 0.2703], ["O", 0.4954, 0.1016, 0.7427], ["O", 0.7245, 0.3875, 0.6195], ["Er", 0.1501, 0.8136, 0.6249], ["O", 0.0457, 0.8306, 0.3792], ["Er", 0.6128, 0.9761, 0.4394], ["O", 0.7093, 0.1622, 0.5142], ["Si", 0.5792, 0.7225, 0.3858], ["Si", 0.9388, 0.8874, 0.5132], ["O", 0.8376, 0.7273, 0.4916], ["O", 0.222, 0.3585, 0.8245], ["Er", 0.6728, 0.9883, 0.5792], ["Er", 0.1157, 0.4977, 0.5781], ["Er", 0.3471, 0.6159, 0.4656], ["O", 0.8073, 0.632, 0.3298], ["Er", 0.8342, 0.6003, 0.5648], ["O", 0.3991, 0.1251, 0.6516], ["O", 0.3304, 0.1847, 0.5164], ["O", 0.0701, 0.8541, 0.7037], ["O", 0.6663, 0.3944, 0.2406], ["O", 0.2263, 0.1997, 0.271], ["Er", 0.1491, 0.2191, 0.5295], ["O", 0.5125, 0.5841, 0.4258], ["O", 0.682, 0.414, 0.9103], ["Er", 0.3576, 0.6727, 0.7089], ["N", 0.138, 0.5672, 0.4241], ["O", 0.5604, 0.5674, 0.8827], ["O", 0.8576, 0.8867, 0.3049], ["Si", 0.4434, 0.2004, 0.7726], ["N", 0.7668, 0.7049, 0.714], ["O", 0.1174, 0.9289, 0.8517], ["Si", 0.5392, 0.847, 0.8008], ["O", 0.7941, 0.3112, 0.8358], ["N", 0.5771, 0.6727, 0.3204], ["O", 0.4912, 0.0486, 0.3786], ["Si", 0.2925, 0.1361, 0.3117], ["N", 0.8783, 0.9925, 0.5411], ["Si", 0.4193, 0.6387, 0.2868], ["O", 0.0608, 0.9961, 0.4694], ["O", 0.4552, 0.0023, 0.5715], ["O", 0.0646, 0.6629, 0.8617], ["O", 0.0048, 0.3584, 0.2352], ["O", 0.5113, 0.2282, 0.8338], ["O", 0.5551, 0.2897, 0.4183], ["O", 0.7276, 0.8405, 0.4101], ["Si", 0.6713, 0.3419, 0.8518], ["O", 0.7333, 0.6685, 0.2349], ["Er", 0.9606, 0.9783, 0.3793], ["O", 0.3018, 0.4328, 0.7274], ["O", 0.5002, 0.3547, 0.7451], ["N", 0.8239, 0.9449, 0.6482], ["Si", 0.8589, 0.2553, 0.3749], ["N", 0.9942, 0.5858, 0.6289], ["Er", 0.8823, 0.4232, 0.2712], ["N", 0.8527, 0.7189, 0.8936], ["Si", 0.1267, 0.529, 0.3566], ["O", 0.2825, 0.5721, 0.3334], ["O", 0.3848, 0.8339, 0.7925], ["O", 0.3754, 0.5202, 0.2424], ["Er", 0.6601, 0.5115, 0.4474], ["N", 0.7396, 0.2771, 0.3409], ["N", 0.5109, 0.8147, 0.5219], ["O", 0.6197, 0.062, 0.6594], ["Er", 0.9329, 0.4993, 0.7894], ["O", 0.6214, 0.4513, 0.5276], ["Si", 0.9589, 0.6728, 0.3593], ["Er", 0.3012, 0.0692, 0.4444], ["O", 0.4982, 0.6871, 0.7799], ["Si", 0.1651, 0.385, 0.7666], ["O", 0.3713, 0.9215, 0.4709], ["O", 0.9138, 0.3035, 0.6508], ["O", 0.6931, 0.6531, 0.6148], ["O", 0.9853, 0.283, 0.5334], ["O", 0.4707, 0.2396, 0.3174], ["Si", 0.9267, 0.8119, 0.7392], ["Er", 0.1827, 0.3367, 0.2273], ["N", 0.269, 0.1214, 0.7677], ["Er", 0.2338, 0.9005, 0.7722], ["N", 0.0549, 0.6161, 0.3237], ["Si", 0.8735, 0.4254, 0.6536], ["O", 0.7091, 0.4944, 0.8206], ["N", 0.9208, 0.4773, 0.5141], ["Er", 0.6494, 0.48, 0.683], ["O", 0.8884, 0.5666, 0.414], ["Er", 0.4546, 0.5683, 0.5891], ["Er", 0.086, 0.1064, 0.8184], ["Si", 0.954, 0.9832, 0.6017], ["O", 0.8189, 0.436, 0.7151], ["Si", 0.7457, 0.725, 0.297], ["O", 0.1302, 0.512, 0.764], ["H", 0.6656, 0.4804, 0.2311], ["H", 0.7635, 0.7378, 0.2066], ["H", 0.585, 0.3392, 0.2643], ["H", 0.483, 0.8472, 0.2393], ["H", 0.7937, 0.0115, 0.8625], ["H", 0.8581, 0.1718, 0.8581], ["H", 0.5813, 0.7833, 0.8817], ["H", 0.0934, 0.6506, 0.897]]}, "structure_after_r2scan": {"lattice_angstrom": [[11.0, 0.0, 0.0], [-5.5, 9.526, 0.0], [0.0, 0.0, 24.827]], "sites_fractional": [["Mo", 0.1848, 0.7129, 0.0643], ["S", 0.8521, 0.3793, 0.0008], ["S", 0.8518, 0.3803, 0.1268], ["Mo", 0.351, 0.0456, 0.0636], ["S", 0.0188, 0.7128, 0.0007], ["S", 0.0172, 0.7127, 0.1267], ["Mo", 0.1841, 0.2115, 0.0627], ["S", 0.8504, 0.8803, 0.0008], ["S", 0.8516, 0.8795, 0.1269], ["Mo", 0.3514, 0.5466, 0.0636], ["S", 0.0167, 0.2124, 0.0008], ["S", 0.0199, 0.2132, 0.1266], ["Mo", 0.5176, 0.8795, 0.0639], ["S", 0.1844, 0.5464, 0.0009], ["S", 0.1853, 0.5461, 0.1271], ["Mo", 0.5174, 0.3782, 0.0635], ["S", 0.1841, 0.0449, 0.0], ["S", 0.1841, 0.0456, 0.1262], ["Mo", 0.684, 0.7137, 0.0641], ["S", 0.3514, 0.3795, 0.0003], ["S", 0.3496, 0.3779, 0.1261], ["Mo", 0.8509, 0.046, 0.0643], ["S", 0.5178, 0.7135, 0.0007], ["S", 0.517, 0.7127, 0.127], ["Mo", 0.6845, 0.2131, 0.0638], ["S", 0.351, 0.8787, 0.0008], ["S", 0.3511, 0.8799, 0.127], ["Mo", 0.8515, 0.5462, 0.0633], ["S", 0.5176, 0.2118, 0.0006], ["S", 0.5171, 0.2119, 0.1266], ["Mo", 0.0174, 0.8791, 0.0634], ["S", 0.684, 0.5484, 0.002], ["S", 0.6838, 0.5446, 0.1256], ["Mo", 0.0184, 0.3799, 0.0641], ["S", 0.6847, 0.0461, 0.0011], ["S", 0.684, 0.0463, 0.127], ["N", 0.9954, 0.8562, 0.5782], ["O", 0.2167, 0.1226, 0.3736], ["O", 0.9368, 0.9464, 0.7641], ["O", 0.0983, 0.1297, 0.6177], ["Er", 0.4999, 0.2446, 0.5723], ["O", 0.276, 0.5593, 0.6351], ["O", 0.8838, 0.0949, 0.8583], ["Si", 0.707, 0.7642, 0.6617], ["Er", 0.325, 0.8484, 0.3394], ["Er", 0.4456, 0.4785, 0.8043], ["Si", 0.9893, 0.7658, 0.854], ["O", 0.0316, 0.221, 0.7474], ["Er", 0.8134, 0.0927, 0.7085], ["Si", 0.9777, 0.5126, 0.4515], ["N", 0.2775, 0.458, 0.5299], ["O", 0.892, 0.3296, 0.4398], ["O", 0.0149, 0.3583, 0.3492], ["O", 0.5438, 0.731, 0.6628], ["O", 0.4417, 0.3769, 0.6296], ["O", 0.6541, 0.9573, 0.7626], ["O", 0.4709, 0.7835, 0.3982], ["O", 0.5879, 0.8584, 0.861], ["O", 0.9666, 0.7227, 0.7862], ["Si", 0.5719, 0.2162, 0.3651], ["O", 0.274, 0.982, 0.3008], ["Si", 0.8644, 0.2984, 0.5085], ["Si", 0.3846, 0.8733, 0.53], ["O", 0.8343, 0.1022, 0.3944], ["O", 0.3317, 0.8675, 0.6835], ["Si", 0.7059, 0.5659, 0.8798], ["O", 0.2357, 0.7445, 0.5548], ["Er", 0.2714, 0.2271, 0.6806], ["Si", 0.4636, 0.033, 0.678], ["N", 0.4181, 0.791, 0.2756], ["O", 0.4893, 0.0951, 0.7413], ["O", 0.7188, 0.3846, 0.6196], ["Er", 0.1403, 0.8045, 0.6253], ["O", 0.0356, 0.8257, 0.3811], ["Er", 0.6158, 0.9751, 0.44], ["O", 0.7132, 0.157, 0.5127], ["Si", 0.5781, 0.7203, 0.3887], ["Si", 0.9364, 0.8834, 0.5141], ["O", 0.8355, 0.7224, 0.4925], ["O", 0.2151, 0.3516, 0.8217], ["Er", 0.6701, 0.9905, 0.5772], ["Er", 0.1183, 0.5044, 0.5766], ["Er", 0.35, 0.6178, 0.468], ["O", 0.8004, 0.6252, 0.3318], ["Er", 0.8277, 0.5953, 0.5655], ["O", 0.3945, 0.1221, 0.6512], ["O", 0.3243, 0.1864, 0.5188], ["O", 0.0686, 0.8522, 0.7022], ["O", 0.6825, 0.3966, 0.2423], ["O", 0.2327, 0.1995, 0.2715], ["Er", 0.1444, 0.2183, 0.5322], ["O", 0.5139, 0.5832, 0.4293], ["O", 0.6831, 0.4124, 0.9076], ["Er", 0.3497, 0.6675, 0.708], ["N", 0.1401, 0.571, 0.4267], ["O", 0.5572, 0.56, 0.8774], ["O", 0.8556, 0.8821, 0.3085], ["Si", 0.4418, 0.1978, 0.7711], ["N", 0.7636, 0.6998, 0.7123], ["O", 0.1158, 0.9259, 0.8481], ["Si", 0.5301, 0.8386, 0.7984], ["O", 0.7988, 0.3108, 0.8329], ["N", 0.5739, 0.6717, 0.323], ["O", 0.4989, 0.0471, 0.3808], ["Si", 0.2936, 0.1339, 0.3145], ["N", 0.8781, 0.9916, 0.5408], ["Si", 0.4163, 0.6402, 0.2899], ["O", 0.0604, 0.9926, 0.4704], ["O", 0.4579, 0.0119, 0.5687], ["O", 0.0593, 0.6571, 0.8593], ["O", 0.0121, 0.3567, 0.2373], ["O", 0.5141, 0.2267, 0.8316], ["O", 0.5536, 0.2882, 0.4203], ["O", 0.7268, 0.8407, 0.4122], ["Si", 0.6747, 0.34, 0.8491], ["O", 0.7295, 0.6667, 0.2373], ["Er", 0.9582, 0.9738, 0.3822], ["O", 0.2962, 0.4246, 0.725], ["O", 0.4988, 0.353, 0.7441], ["N", 0.8149, 0.9392, 0.6473], ["Si", 0.8611, 0.2537, 0.3779], ["N", 0.9896, 0.5795, 0.6286], ["Er", 0.8895, 0.4174, 0.2764], ["N", 0.85, 0.717, 0.891], ["Si", 0.1271, 0.5304, 0.3595], ["O", 0.2821, 0.5708, 0.3367], ["O", 0.3769, 0.828, 0.7892], ["O", 0.3715, 0.5242, 0.2438], ["Er", 0.6595, 0.5087, 0.4492], ["N", 0.7421, 0.2765, 0.344], ["N", 0.5094, 0.8223, 0.5198], ["O", 0.6124, 0.0527, 0.6577], ["Er", 0.9325, 0.4992, 0.7869], ["O", 0.6206, 0.446, 0.528], ["Si", 0.9533, 0.6683, 0.3607], ["Er", 0.2965, 0.0737, 0.4474], ["O", 0.4857, 0.6766, 0.7782], ["Si", 0.1576, 0.3765, 0.7633], ["O", 0.3574, 0.9216, 0.4705], ["O", 0.8974, 0.2914, 0.6551], ["O", 0.6844, 0.6463, 0.6139], ["O", 0.985, 0.2857, 0.5391], ["O", 0.4721, 0.2359, 0.3196], ["Si", 0.9231, 0.8071, 0.7373], ["Er", 0.1891, 0.3366, 0.2291], ["N", 0.2671, 0.1199, 0.7661], ["Er", 0.2298, 0.8993, 0.769], ["N", 0.0505, 0.6118, 0.3258], ["Si", 0.8669, 0.42, 0.654], ["O", 0.7152, 0.4926, 0.8177], ["N", 0.9178, 0.476, 0.5154], ["Er", 0.6457, 0.477, 0.6823], ["O", 0.8844, 0.5617, 0.4155], ["Er", 0.4459, 0.5596, 0.5921], ["Er", 0.0829, 0.1017, 0.8153], ["Si", 0.9488, 0.979, 0.602], ["O", 0.8138, 0.4383, 0.7148], ["Si", 0.7416, 0.7211, 0.3001], ["O", 0.1234, 0.5042, 0.7606], ["H", 0.6823, 0.4841, 0.2344], ["H", 0.7591, 0.7381, 0.2099], ["H", 0.5991, 0.3394, 0.2649], ["H", 0.4727, 0.8489, 0.2434], ["H", 0.7928, 0.0078, 0.8572], ["H", 0.8596, 0.1687, 0.8549], ["H", 0.5788, 0.7737, 0.877], ["H", 0.0837, 0.6392, 0.8945]]}, "definitions": "The barrier for holes is the channel's valence edge less the insulator's, and that for electrons is the insulator's conduction edge less the channel's. By our own rule, the glass's valence edge passes over one filled level for every 20 anions, which in oxides usually puts it 0.2 to 0.7 eV under the highest, and with nitrogen can put it further. Its conduction edge passes over up to as many empty levels that are spread over fewer than ten atoms.", "run_times": ["r²SCAN and HSE06 on the channel in our DFT code, 2 runs (3 to 12 atoms): 8 to 30 s each on 16 vCPUs (AMD EPYC, Intel Xeon).", "melt, quench and vibrations of the glass with PET-MAD, 6 runs (109 atoms): 1,514 to 2,383 s each on 4 vCPUs (AMD EPYC).", "r²SCAN relaxation of the glass in our DFT code, 6 runs (109 atoms): 130 to 353 s each on 16 vCPUs (AMD EPYC).", "levels of the glass in our DFT code, once with HSE06 and twice with dielectric-dependent PBE0, 6 runs (109 atoms): 195 to 494 s each on 16 vCPUs (AMD EPYC).", "melt and quench of the film with PET-MAD, 16 runs (131 atoms): 1,074 to 2,327 s each on 4 vCPUs (AMD EPYC, Intel Xeon).", "relaxation of the sheet on the film with PET-MAD and D3, 16 runs (167 atoms): 267 to 628 s each on 4 vCPUs (AMD EPYC, Intel Xeon).", "r²SCAN+rVV10 relaxation of the stack in our DFT code, 16 runs (167 atoms): 68 to 155 s each on 16 vCPUs (AMD EPYC, Intel Xeon)."]}